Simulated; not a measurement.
{"formula": "BeCdSn2As4", "space_group": "I-4", "property": "point defect", "of": {"defect": "As vacancy"}, "method": {"name": "DD-RSH-CAM supercell at one k-point, with the atoms held where r²SCAN+rVV10 left them after a search in PBEsol, and corrected for its size", "program": "VASP 6.6.1, with our DFT code for the band gap and the permittivities, our DFT code for the step to the valence-band top, and pydefect 0.10.1 for the correction", "known_error": "Seven anion vacancies' levels were 0.2 eV from measured ones on average. Any check of this hybrid's levels against measurement, here or in the notes, used r²SCAN's step from the supercell's highest filled level to the valence-band top. None was repeated with the hybrid's own step, which is used here. That step is calculated in our DFT code, and is taken to be the same in VASP."}, "notes": ["Those differ slightly, which adds to the error of any difference between the runs, and can by itself fail a check.", "Charges from +3 to −1 were calculated, in a supercell of 48 atoms whose images lie 10.9 Å apart. There, at one mean-value k-point, away from Γ, VASP relaxed twelve defect structures with PBEsol, and then, with r²SCAN+rVV10, the best at each charge that the defect held. A relaxation stops, often at its first step in the second functional, once it is predicted to gain under 4 meV more in the first or 8 meV in the second, and that gain is counted. One that runs out of steps may have up to 50 meV left. The size correction (after Kumagai and Oba) uses a static permittivity of 13.9 to 14.1 by axis, from our DFT code's perturbation theory with r²SCAN. That functional gives this crystal a direct gap of only 0.51 eV, so the permittivity is a rough one, from a coarse k-mesh that avoids the points of high symmetry.", "The remaining notes are on the crystal's structure and ground state.", "With spin–orbit coupling a gap in r²SCAN+rVV10 is usually too narrow, so it needn't be nearer the real one than the gap without."], "caution": "Some of these results are doubtful; see the notes after them.", "structure": {"cell": {"a": 5.817, "c": 11.733}, "sites": [["Be", "2a", 0, 0, 0], ["Cd", "2c", 0, 0.5, 0.25], ["Sn", "2b", 0, 0, 0.5], ["Sn", "2d", 0, 0.5, 0.75], ["As", "8g", 0.2238, 0.2248, 0.8854]], "relaxed_in": "r²SCAN+rVV10", "starting_structure": "a calculated one from the Open Quantum Materials Database"}, "values": {"host_band_gap_eV": 0.86, "stable_charges": [1, 0, -1], "transition_levels": [{"charges": "+1/0", "above_valence_band_eV": 0.07, "below_conduction_band_eV": 0.79}, {"charges": "0/-1", "above_valence_band_eV": 0.35, "below_conduction_band_eV": 0.52}]}, "ground_state": {"method": "r²SCAN+rVV10", "program": "our DFT code", "energy_above_hull_meV_per_atom": 22, "magnetic_order": "none"}, "notes_on_the_results": {"notes": ["VASP then ran DD-RSH-CAM on three of the defect's structures and on the perfect cell, with the atoms held. Those are the states that were stable in r²SCAN or might become so, and the hybrid hasn't tested any other charge. The valence-band top is the perfect cell's highest level, moved by DD-RSH-CAM's own step from its k-point to the true top, and the gap of 0.9 eV is DD-RSH-CAM's by our DFT code. These values leave out spin–orbit coupling, which narrows the ground state's gap by 0.10 eV. The step from the perfect cell's highest filled level to the valence-band top is 0.44 eV, by two DD-RSH-CAM runs in our DFT code on r²SCAN+rVV10's structures: the perfect supercell at its one k-point, and the crystal's own cell on a k-mesh. Having only one k-point shifts that level, usually downwards through the exact exchange, and counting the step from it cancels that error. DD-RSH-CAM's share of exact exchange falls from 100% at short range to 8% at long range, which is the inverse of the crystal's electronic permittivity, and is half way between at 0.4 Å.", "As the Fermi level rises through the gap, the defect's charge goes from +1 to 0, then −1. (+1/0) lies 0.07 eV above the valence-band top and 0.79 eV below the conduction-band bottom. (0/−1) lies 0.35 eV above the valence-band top and 0.52 eV below the conduction-band bottom.", "Counting from the valence-band top, the study from r²SCAN+rVV10's energies, in HSE06's gap of 0.8 eV, has (+1/0) at 0.02 eV; (0/−1) at 0.30 eV. That puts (+1/0) 0.82 eV and (0/−1) 0.53 eV below HSE06's conduction-band bottom. Not all of that study's levels are settled.", "At a charge of +1, its nearest Be (at first 2.28 Å away) moves about 0.55 Å outwards, its 2 nearest Sn (at first 2.60 to 2.64 Å away) move about 0.3 Å inwards, and its nearest Cd (at first 2.61 Å away) moves about 0.05 Å outwards. At a charge of 0, with one unpaired electron and 52% of the atoms' spin on two Sn and one As, its nearest Be (at first 2.28 Å away) moves about 0.55 Å outwards, its 2 nearest Sn (at first 2.60 to 2.64 Å away) move about 0.25 Å inwards, and its nearest Cd (at first 2.61 Å away) moves about 0.45 Å inwards. At a charge of −1, its nearest Be (at first 2.28 Å away) moves about 0.55 Å outwards, its 2 nearest Sn (at first 2.60 to 2.64 Å away) move about 0.35 Å inwards, and its nearest Cd (at first 2.61 Å away) moves about 0.5 Å inwards.", "The level (+1/0) lies so near the valence-band top that the charge +1 may not be stable.", "The remaining notes are on the crystal's structure and ground state.", "In r²SCAN+rVV10, a gap as narrow as this crystal's is often half the real one, or less."]}, "run_times": {"this_property": ["Our DFT code, r²SCAN DFPT permittivity and Born charges with their ground state (8 atoms, 200 k-points, further k-points of its own for the field's response): 1.8 min on 16 vCPUs (AMD EPYC).", "Our DFT code, RPA@r²SCAN dielectric matrix at one q-point with its ground state (8 atoms, 4 k-points, 828 empty bands, 150 eV screening cutoff): 13 s on 16 vCPUs (AMD EPYC).", "Our DFT code, DD-RSH-CAM single point (8 atoms, 75 k-points): 44 s on 16 vCPUs (AMD EPYC).", "Our DFT code, DD-RSH-CAM's screened stand-in single point with band energies (8 atoms, 75 k-points, bands at 1 k-point): 43 s on 16 vCPUs (AMD EPYC).", "Our DFT code, r²SCAN single point, 2 runs (8 atoms): 9 s (4×4×4 k-mesh) and 15 s (200 k-points) on 4 vCPUs (AMD EPYC).", "Our DFT code, r²SCAN single point with band energies, 2 runs (8 atoms, 128 k-points): 10 s (bands at 3 k-points) and 24 s (bands at 97 k-points) on 4 vCPUs (AMD EPYC).", "Our DFT code, HSE06 single point with band energies (8 atoms, 75 k-points, bands at 1 k-point): 44 s on 16 vCPUs (AMD EPYC).", "Our DFT code, r²SCAN single point with band energies (8 atoms, 5×5×5 k-mesh, bands at 4 k-points): 15 s on 4 vCPUs (AMD EPYC).", "Our DFT code, r²SCAN DFPT permittivity and Born charges with their ground state (8 atoms, 4×4×4 k-mesh): 3.2 min on 16 vCPUs (AMD EPYC).", "Our DFT code, r²SCAN DFPT Γ-point phonons with their ground state (8 atoms, 4×4×4 k-mesh): 11 min on 16 vCPUs (AMD EPYC).", "pydefect, finite-size charge corrections, 13 runs: 2 to 3 s each on 4 vCPUs, summing to 27 s.", "Our DFT code, DD-RSH-CAM single point of the perfect supercell for the step to the valence-band top (48 atoms, 1 k-point): 16 s on 16 vCPUs (Intel Xeon).", "Our DFT code, DD-RSH-CAM single point with band edges for the step to the valence-band top (8 atoms, 125 k-points): 16 s on 16 vCPUs (Intel Xeon).", "Its runs, timed or not, include those on the perfect crystal, and the semilocal search for the defect's structures."]}}